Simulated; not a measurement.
{"formula": "Ca2ZnPN", "space_group": "P2_1/m", "property": "infrared spectrum", "method": {"name": "r²SCAN, from the harmonic vibrations at Γ and the Born charges", "program": "dft", "known_error": "In our tests of r²SCAN on 200 measured infrared and Raman lines of 41 crystals, half of the frequencies were within 1.6% and nine in ten within 7%, soft ones worst, but no intensity was compared with a measurement."}, "notes": ["By symmetry, the optical modes are 10Ag + 5Bg, seen in Raman spectra alone; and 4Au + 8Bu, seen in infrared spectra alone.", "Only a few kinds of bond are examined in naming a mode's motion, so it may also stretch others.", "The lines are at their harmonic, transverse frequencies. Stability away from Γ wasn't calculated. Intensities are areas, averaged over directions and for a mole of the formula as it's written. A relative one has the largest as 100, and is null where symmetry forbids the line. Brackets give the direction of the field that is absorbed. Only the main shares of the kinetic energy are given.", "The remaining notes are on the crystal's structure and ground state.", "The gap in r²SCAN is typically 20 to 30% too narrow, by our tests."], "caution": "Some of these results are doubtful; see the notes after them.", "structure": {"cell": {"a": 6.582, "b": 3.768, "c": 7.902, "beta": 107.37}, "sites": [["Ca", "2e", 0.1739, 0.25, 0.3755], ["Ca", "2e", 0.194, 0.25, 0.9657], ["Zn", "2e", 0.5264, 0.25, 0.7457], ["P", "2e", 0.6902, 0.25, 0.3029], ["N", "2e", 0.8301, 0.25, 0.8271]], "relaxed_in": "r²SCAN", "starting_structure": "a calculated one from the Alexandria database"}, "values": {"infrared_active_lines": 12, "strongest_line_cm-1": 291, "its_intensity_km_per_mol": 1320, "total_intensity_km_per_mol": 4040, "highest_polar_longitudinal_frequency_cm-1": 676, "lines": [{"frequency_cm-1": 82, "symmetry": "Ag", "relative_intensity": null, "raman_active": true, "kinetic_energy": "Zn 66%, Ca 27%", "motion": "shifts ZnN groups"}, {"frequency_cm-1": 101, "symmetry": "Bg", "relative_intensity": null, "raman_active": true, "kinetic_energy": "Zn 66%, P 19%", "motion": "shifts ZnN groups"}, {"frequency_cm-1": 132, "symmetry": "Ag", "relative_intensity": null, "raman_active": true, "kinetic_energy": "P 38%, Zn 34%, Ca 19%"}, {"frequency_cm-1": 150, "symmetry": "Au (∥ b)", "relative_intensity": 3, "raman_active": false, "kinetic_energy": "Ca 62%, Zn 30%"}, {"frequency_cm-1": 150, "symmetry": "Bg", "relative_intensity": null, "raman_active": true, "kinetic_energy": "Ca 86%"}, {"frequency_cm-1": 151, "symmetry": "Bu (⊥ b)", "relative_intensity": 0, "raman_active": false, "kinetic_energy": "Zn 48%, Ca 37%"}, {"frequency_cm-1": 154, "symmetry": "Ag", "relative_intensity": null, "raman_active": true, "kinetic_energy": "Ca 33%, P 32%, Zn 31%"}, {"frequency_cm-1": 157, "symmetry": "Au (∥ b)", "relative_intensity": 0, "raman_active": false, "kinetic_energy": "Ca 86%"}, {"frequency_cm-1": 170, "symmetry": "Bu (⊥ b)", "relative_intensity": 11, "raman_active": false, "kinetic_energy": "Ca 74%, Zn 16%"}, {"frequency_cm-1": 184, "symmetry": "Bg", "relative_intensity": null, "raman_active": true, "kinetic_energy": "Ca 94%"}, {"frequency_cm-1": 184, "symmetry": "Ag", "relative_intensity": null, "raman_active": true, "kinetic_energy": "Ca 76%, Zn 20%"}, {"frequency_cm-1": 186, "symmetry": "Bu (⊥ b)", "relative_intensity": 22, "raman_active": false, "kinetic_energy": "P 60%, Ca 37%"}, {"frequency_cm-1": 205, "symmetry": "Ag", "relative_intensity": null, "raman_active": true, "kinetic_energy": "Ca 48%, P 46%"}, {"frequency_cm-1": 212, "symmetry": "Bu (⊥ b)", "relative_intensity": 28, "raman_active": false, "kinetic_energy": "Ca 55%, P 33%"}, {"frequency_cm-1": 217, "symmetry": "Ag", "relative_intensity": null, "raman_active": true, "kinetic_energy": "Ca 91%"}, {"frequency_cm-1": 274, "symmetry": "Bu (⊥ b)", "relative_intensity": 4, "raman_active": false, "kinetic_energy": "Ca 73%"}, {"frequency_cm-1": 281, "symmetry": "Ag", "relative_intensity": null, "raman_active": true, "kinetic_energy": "Ca 74%, P 23%"}, {"frequency_cm-1": 291, "symmetry": "Au (∥ b)", "relative_intensity": 100, "raman_active": false, "kinetic_energy": "N 54%, P 25%", "motion": "turns ZnN groups"}, {"frequency_cm-1": 303, "symmetry": "Bg", "relative_intensity": null, "raman_active": true, "kinetic_energy": "N 55%, P 30%", "motion": "turns ZnN groups"}, {"frequency_cm-1": 306, "symmetry": "Ag", "relative_intensity": null, "raman_active": true, "kinetic_energy": "P 38%, Zn 32%, Ca 26%"}, {"frequency_cm-1": 311, "symmetry": "Bu (⊥ b)", "relative_intensity": 6, "raman_active": false, "kinetic_energy": "Zn 36%, P 36%, Ca 24%"}, {"frequency_cm-1": 321, "symmetry": "Bg", "relative_intensity": null, "raman_active": true, "kinetic_energy": "P 46%, N 39%", "motion": "stretches Zn–P"}, {"frequency_cm-1": 321, "symmetry": "Au (∥ b)", "relative_intensity": 0, "raman_active": false, "kinetic_energy": "P 51%, N 36%", "motion": "stretches Zn–P"}, {"frequency_cm-1": 357, "symmetry": "Bu (⊥ b)", "relative_intensity": 43, "raman_active": false, "kinetic_energy": "N 83%", "motion": "turns ZnN groups"}, {"frequency_cm-1": 364, "symmetry": "Ag", "relative_intensity": null, "raman_active": true, "kinetic_energy": "N 85%", "motion": "turns ZnN groups"}, {"frequency_cm-1": 602, "symmetry": "Bu (⊥ b)", "relative_intensity": 88, "raman_active": false, "kinetic_energy": "N 91%", "motion": "stretches Zn–N"}, {"frequency_cm-1": 627, "symmetry": "Ag", "relative_intensity": null, "raman_active": true, "kinetic_energy": "N 92%", "motion": "stretches Zn–N"}]}, "ground_state": {"method": "r²SCAN", "program": "dft", "energy_above_hull_meV_per_atom": 16, "magnetic_order": "none"}, "notes_on_the_results": {"notes": ["The second strongest line, at 602 cm⁻¹, is 88% as strong as the strongest, so a small error could make them change places.", "The Born charges, as means over directions and each element's atoms, are 2.38 for Ca, 1.33 for Zn, −2.77 for P and −3.32 for N. A line's dipole needn't follow from the mean Born charges, since their principal values run from 0.30 to 2.04 for Zn, from −3.42 to −2.31 for P and from −4.01 to −2.80 for N."]}, "run_times": {"this_property": ["r²SCAN DFPT Γ-point phonons, permittivity and Born charges with their ground state (10 atoms, 80 k-points, 252-point k-mesh for the density and further k-points of its own for the field's response): 2.7 min on 16 vCPUs (Intel Xeon)."]}}